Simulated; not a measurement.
{"formula": "Rb2TcI2Cl4", "space_group": "I4/mmm", "property": "band gap", "method": {"name": "HSE06, without phonons or spin–orbit coupling", "program": "dft", "known_error": "In our one test on a magnet of a 4d or 5d metal HSE06's gap was about 2 eV wider than the measured one, and in 44 magnetic insulators of 3d metals it missed by 0.7 eV on average."}, "notes": ["Whether the gap is direct is judged in the zone of the magnetic cell, which is twice as large as the crystal's primitive cell and folds its bands.", "Excitations within a partly filled d shell can absorb light far below this gap.", "Spin–orbit coupling, which is left out, may change this gap.", "The remaining notes are on the crystal's structure and ground state.", "r²SCAN+rVV10 can choose the wrong magnetic order, or give one to a crystal that really has none."], "structure": {"cell": {"a": 7.489, "c": 10.109}, "sites": [["Rb", "4d", 0, 0.5, 0.25], ["Tc", "2a", 0, 0, 0], ["I", "4e", 0, 0, 0.2706], ["Cl", "8h", 0.2232, 0.2232, 0]], "relaxed_in": "r²SCAN+rVV10", "starting_structure": "a calculated one from the Alexandria database"}, "values": {"band_gap_eV": 2.56, "gap_type": "indirect", "least_direct_gap_eV": 2.61, "band_gap_with_spin_orbit_eV": null}, "ground_state": {"method": "r²SCAN+rVV10", "program": "dft", "energy_above_hull_meV_per_atom": 22, "band_gap_eV": 1.76, "band_gap_with_spin_orbit_eV": 1.47, "magnetic_order": "antiferromagnetic"}, "notes_on_the_results": {"notes": ["HSE06 with spin–orbit coupling isn't set up here for magnets. The change that the coupling makes in r²SCAN+rVV10 would leave a gap of 2.27 eV, but what it does to this partly filled shell there needn't hold in HSE06."]}, "run_times": {"this_property": ["HSE06 single point with band energies (18 atoms, 18 k-points, bands at 7 k-points, spin-polarised): 32 s on 16 vCPUs (AMD EPYC)."]}}